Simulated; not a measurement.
{"material": "amorphous SiO₂/largely crystalline HfO₂ with an oxide layer of 75% W and 25% Rb", "family": "dipole layers between amorphous silica and largely crystalline hafnia", "design": {"dopant": "W", "codopant": "Rb", "share": 25}, "added_cations_1e14_per_cm2": {"Rb": 1.81, "W": 5.44}, "method": "Learned potentials made this structure. NEP89 quenched the two films, and PET-MAD relaxed them, and then, with every mass set to 25 u, melted the middle of the stack at 5000 K, held it at 3200 K for 4.5 ps, cooled it to 1400 K in 9 ps and then to 100 K, and relaxed it. r²SCAN at 500 eV (PAW, Γ point, dipole correction) then relaxed it for up to 12 steps, towards 0.12 eV/Å. Atoms tagged 0 stayed where the potentials put them, and those tagged 2 moved as one body. The undoped stacks' and crystalline oxides' values were calculated beforehand in the DFT code, with the same PAW files. A threshold shift is the vacuum step of a blank, which is the same stack with a layer of HfO₂, less this stack's.", "check_against_measurements": "This method missed its check: for six elements, differences between mean shifts were 0.32 V off, where 0.25 was allowed and predicting no change gives 0.44. That supports a large change's direction, and not its size. The other quantities are unchecked. No measured shift was compared for Rb. No measured shift was compared for W.", "limits": "There is no silicon channel, gate metal or fixed charge, and the layer was put at the interface by hand. The potentials have no explicit long-range electrostatics. PET-MAD's energies favour large dipoles more than r²SCAN's do, so it probably exaggerates differences between layers. The slab's free faces can set its gap. The melt's height is fixed by an assumed volume for each oxide, which the added thickness mostly repeats.", "note": "This is one small glass. Its step scatters from glass to glass by 0.6 to 1.2 V, depending on the layer, so only the mean of many is a prediction. A state's shares are as the DFT code divides it among the atoms, and another division would give other shares.", "zero_of_the_shifts": "The blank only adds HfO₂ to HfO₂, which should shift nothing, yet its vacuum step lies 0.26 ± 0.05 V from that of the stack with no layer, for an unknown cause. So the zero of these shifts is unsure by about that much, and those from the blank were mostly more negative than the measured ones.", "threshold_shift_of_all_cells_V": {"mean": -0.943, "standard_error": 0.091, "cells": 125, "mean_from_the_stack_with_no_layer": -0.665}, "r2SCAN": {"vacuum_step_hafnia_less_silica_eV": -1.099, "slab_gap_eV": 2.72, "highest_filled_state_shares": {"O": 0.95, "Si": 0.0, "Hf": 0.05, "Rb": 0.0, "W": 0.0}, "lowest_empty_state_shares": {"O": 0.41, "Si": 0.0, "Hf": 0.02, "Rb": 0.0, "W": 0.57}, "threshold_shift_V": -0.004, "largest_force_left_eV_per_angstrom": 0.104, "dopants": {"Rb": {"effective_coordination_number": 6.86, "oxygen_bond_angstrom": 3.089, "share_of_its_oxygens_on_Si": 0.2, "share_of_its_oxygens_on_Hf": 0.33}, "W": {"effective_coordination_number": 4.43, "oxygen_bond_angstrom": 1.837, "share_of_its_oxygens_on_Si": 0.0, "share_of_its_oxygens_on_Hf": 0.41}}, "Si_O_Si_bridges": 48, "oxygens_on_one_Si": 0, "O_O_bonds": 0}, "structure_from_the_learned_potentials": {"cell_angstrom": [10.5, 10.5, 30.0], "elements": "O Si O Si O O Si Si O Si O Si O O O O Si O O O O Si Si O O O Si O O O O O Si O O O O Si O O O O Si O O Si Si Si O O O Si O O Si O O O O O O Si Si O O O O O Si Si Si Si O O O O O Hf O Hf O Hf O O O O Hf O O O Hf O O O Hf Hf O O O O O Hf O O O Hf O O O O O Hf Hf Hf Hf Hf Hf O O Hf O O O O Hf Hf O Hf O O Hf O Hf O O O O Hf Hf Hf O O O O O Rb O O O O O O W O W Rb O W O O O O W O O W O W O O O", "tags": "110001111000001110101000011001101010100010010100000011001001111111111100121211121111221212211211111221221222122112122122212212122222111122121211111111111111111111111111111", "positions_angstrom": [[2.818, 10.292, 12.587], [7.018, 2.265, 11.024], [5.775, 4.204, 5.341], [0.482, 7.724, 5.984], [7.397, 4.171, 7.351], [2.787, 3.771, 9.786], [5.589, 10.432, 10.517], [3.684, 8.946, 12.09], [6.946, 3.513, 12.033], [7.151, 4.893, 5.904], [1.87, 5.605, 8.219], [2.647, 4.184, 8.23], [4.549, 8.046, 6.242], [10.038, 4.964, 7.215], [7.073, 2.643, 9.448], [7.046, 5.306, 10.23], [6.3, 6.587, 9.617], [0.224, 9.252, 5.44], [7.49, 7.699, 9.562], [6.677, 8.81, 7.355], [5.67, 1.397, 11.186], [1.114, 0.074, 5.892], [10.056, 5.0, 5.584], [2.691, 8.866, 8.145], [0.391, 0.531, 7.26], [1.203, 4.762, 11.766], [2.614, 3.986, 11.382], [0.072, 7.45, 7.56], [1.223, 1.496, 5.111], [10.245, 5.798, 9.756], [0.46, 1.127, 11.95], [8.544, 4.627, 5.08], [3.001, 9.649, 9.511], [0.797, 4.043, 5.104], [2.667, 2.444, 11.978], [3.434, 2.932, 5.395], [6.982, 10.182, 9.739], [5.918, 7.465, 6.873], [4.088, 4.281, 7.494], [10.306, 6.548, 5.102], [4.002, 7.529, 12.88], [8.363, 1.619, 7.445], [0.286, 5.98, 8.24], [9.932, 3.305, 10.68], [2.669, 10.062, 5.946], [7.344, 5.055, 11.816], [9.507, 0.617, 8.068], [7.537, 9.067, 8.7], [5.611, 6.534, 8.165], [2.092, 7.518, 5.932], [8.942, 9.605, 8.172], [4.738, 3.371, 6.298], [8.324, 1.432, 11.529], [9.951, 1.049, 9.533], [7.131, 2.637, 7.835], [1.788, 3.089, 7.357], [8.949, 5.32, 12.025], [5.706, 2.26, 7.068], [6.842, 6.506, 5.936], [6.225, 5.91, 12.692], [1.297, 7.342, 13.477], [9.808, 1.714, 10.966], [4.724, 6.279, 12.083], [5.041, 6.853, 10.598], [3.688, 2.961, 19.19], [4.497, 10.252, 9.339], [5.371, 9.577, 17.391], [2.911, 8.554, 10.708], [2.054, 0.933, 11.655], [10.205, 4.844, 11.078], [1.808, 2.898, 5.72], [3.081, 8.616, 6.58], [5.484, 0.174, 21.258], [1.957, 8.97, 24.916], [5.544, 2.707, 20.868], [5.457, 8.968, 24.912], [8.915, 7.929, 21.067], [0.191, 6.922, 20.8], [7.162, 0.183, 19.303], [3.708, 2.57, 24.478], [5.415, 5.428, 21.252], [5.454, 9.404, 19.554], [7.241, 3.782, 15.414], [0.212, 3.227, 19.447], [3.71, 4.04, 23.087], [7.209, 4.038, 23.096], [2.107, 9.367, 19.591], [1.966, 6.527, 24.861], [7.186, 8.186, 19.232], [0.207, 4.043, 23.1], [7.206, 2.566, 24.483], [5.668, 4.221, 17.455], [2.005, 7.922, 21.089], [8.956, 6.526, 24.868], [3.728, 6.822, 20.784], [0.206, 1.657, 20.8], [7.178, 5.381, 19.401], [5.451, 7.956, 21.045], [3.732, 5.466, 19.28], [1.961, 3.718, 24.908], [7.211, 1.313, 22.897], [3.75, 1.584, 20.768], [3.715, 6.568, 22.902], [0.199, 1.317, 22.902], [9.004, 0.174, 21.202], [5.46, 5.157, 23.384], [0.205, 9.288, 23.102], [7.21, 6.566, 22.906], [9.043, 4.175, 17.372], [3.706, 9.288, 23.096], [8.955, 3.717, 24.916], [2.075, 4.114, 19.527], [5.388, 4.238, 19.499], [3.708, 7.819, 24.489], [8.843, 9.374, 19.576], [0.207, 7.821, 24.496], [8.957, 5.158, 23.392], [1.859, 0.168, 21.179], [5.458, 1.274, 24.848], [7.207, 7.818, 24.492], [3.706, 1.313, 22.896], [10.433, 9.582, 15.491], [7.209, 9.285, 23.098], [5.458, 6.524, 24.862], [7.176, 6.824, 20.797], [0.206, 2.57, 24.486], [8.858, 2.696, 21.022], [5.458, 10.402, 23.379], [0.209, 6.569, 22.91], [8.955, 8.969, 24.92], [1.956, 10.405, 23.385], [5.454, 3.716, 24.909], [8.891, 4.177, 19.623], [3.724, 8.193, 19.236], [5.224, 0.064, 14.724], [9.036, 5.414, 21.254], [1.955, 1.278, 24.853], [8.955, 10.406, 23.386], [7.201, 1.514, 20.764], [1.96, 5.159, 23.386], [0.244, 8.462, 19.419], [8.953, 1.275, 24.859], [9.086, 7.587, 14.202], [9.146, 9.589, 17.53], [10.295, 5.831, 19.001], [2.993, 2.48, 15.284], [2.172, 0.444, 10.091], [1.404, 4.532, 17.502], [5.194, 9.455, 11.738], [5.397, 1.829, 16.684], [9.087, 6.909, 16.814], [3.019, 5.452, 14.773], [6.156, 0.1, 16.166], [7.351, 2.866, 18.888], [10.361, 5.378, 17.107], [5.53, 6.487, 15.85], [0.074, 0.536, 19.047], [0.286, 0.078, 17.177], [3.754, 0.198, 19.368], [1.84, 5.409, 21.112], [0.044, 5.019, 15.193], [2.01, 2.674, 21.043], [6.912, 2.97, 16.889], [0.502, 1.624, 16.45], [7.374, 9.145, 15.594], [1.445, 6.225, 14.77], [7.706, 1.234, 16.431], [9.035, 8.39, 15.712], [3.804, 4.931, 11.978], [1.135, 7.002, 16.387], [1.864, 9.827, 17.484]]}, "structure_after_r2SCAN": {"cell_angstrom": [10.5, 10.5, 30.0], "elements": "O Si O Si O O Si Si O Si O Si O O O O Si O O O O Si Si O O O Si O O O O O Si O O O O Si O O O O Si O O Si Si Si O O O Si O O Si O O O O O O Si Si O O O O O Si Si Si Si O O O O O Hf O Hf O Hf O O O O Hf O O O Hf O O O Hf Hf O O O O O Hf O O O Hf O O O O O Hf Hf Hf Hf Hf Hf O O Hf O O O O Hf Hf O Hf O O Hf O Hf O O O O Hf Hf Hf O O O O O Rb O O O O O O W O W Rb O W O O O O W O O W O W O O O", "tags": "110001111000001110101000011001101010100010010100000011001001111111111100121211121111221212211211111221221222122112122122212212122222111122121211111111111111111111111111111", "positions_angstrom": [[2.781, 10.288, 12.572], [7.005, 2.269, 11.02], [5.775, 4.204, 5.341], [0.482, 7.724, 5.984], [7.397, 4.171, 7.351], [2.783, 3.784, 9.788], [5.579, 10.436, 10.506], [3.662, 8.958, 12.083], [6.918, 3.522, 12.018], [7.151, 4.893, 5.904], [1.87, 5.605, 8.219], [2.647, 4.184, 8.23], [4.549, 8.046, 6.242], [10.038, 4.964, 7.215], [7.069, 2.648, 9.445], [7.04, 5.311, 10.227], [6.297, 6.592, 9.617], [0.224, 9.252, 5.44], [7.488, 7.698, 9.557], [6.677, 8.81, 7.355], [5.661, 1.398, 11.178], [1.114, 0.074, 5.892], [10.056, 5.0, 5.584], [2.691, 8.866, 8.145], [0.391, 0.531, 7.26], [1.186, 4.773, 11.769], [2.602, 3.998, 11.383], [0.072, 7.45, 7.56], [1.223, 1.496, 5.111], [10.236, 5.793, 9.751], [0.445, 1.126, 11.946], [8.544, 4.627, 5.08], [2.99, 9.663, 9.505], [0.797, 4.043, 5.104], [2.641, 2.459, 11.973], [3.434, 2.932, 5.395], [6.97, 10.178, 9.733], [5.918, 7.465, 6.873], [4.088, 4.281, 7.494], [10.306, 6.548, 5.102], [3.99, 7.543, 12.873], [8.363, 1.619, 7.445], [0.286, 5.98, 8.24], [9.932, 3.302, 10.666], [2.669, 10.062, 5.946], [7.327, 5.06, 11.813], [9.507, 0.617, 8.068], [7.537, 9.067, 8.7], [5.611, 6.534, 8.165], [2.092, 7.518, 5.932], [8.942, 9.605, 8.172], [4.738, 3.371, 6.298], [8.313, 1.444, 11.532], [9.942, 1.046, 9.533], [7.131, 2.637, 7.835], [1.788, 3.089, 7.357], [8.936, 5.305, 12.019], [5.706, 2.26, 7.068], [6.842, 6.506, 5.936], [6.21, 5.927, 12.676], [1.222, 7.473, 13.368], [9.796, 1.715, 10.963], [4.711, 6.294, 12.069], [5.028, 6.859, 10.585], [3.241, 2.975, 18.835], [4.487, 10.262, 9.33], [5.046, 9.57, 17.045], [2.906, 8.562, 10.694], [2.039, 0.944, 11.651], [10.19, 4.839, 11.07], [1.808, 2.898, 5.72], [3.081, 8.616, 6.58], [5.055, 0.216, 20.927], [1.507, 9.014, 24.589], [5.097, 2.744, 20.537], [5.007, 9.012, 24.585], [8.481, 7.993, 20.743], [-0.243, 6.996, 20.486], [6.73, 0.221, 18.967], [3.258, 2.615, 24.151], [4.979, 5.462, 20.916], [5.038, 9.431, 19.23], [6.892, 3.819, 15.071], [-0.232, 3.293, 19.148], [3.26, 4.084, 22.76], [6.759, 4.083, 22.769], [1.714, 9.388, 19.265], [1.516, 6.571, 24.533], [6.757, 8.209, 18.904], [-0.243, 4.087, 22.772], [6.757, 2.61, 24.155], [5.326, 4.221, 17.119], [1.595, 7.967, 20.766], [8.507, 6.57, 24.54], [3.306, 6.847, 20.455], [-0.256, 1.717, 20.489], [6.739, 5.418, 19.076], [5.017, 7.999, 20.723], [3.308, 5.479, 18.95], [1.511, 3.763, 24.581], [6.761, 1.358, 22.569], [3.314, 1.616, 20.435], [3.266, 6.612, 22.575], [-0.25, 1.361, 22.574], [8.545, 0.225, 20.892], [5.01, 5.202, 23.057], [-0.245, 9.333, 22.775], [6.76, 6.611, 22.578], [8.577, 4.211, 17.046], [3.256, 9.332, 22.768], [8.505, 3.762, 24.589], [1.643, 4.15, 19.218], [4.957, 4.252, 19.164], [3.259, 7.864, 24.162], [8.409, 9.428, 19.249], [-0.243, 7.866, 24.168], [8.507, 5.203, 23.065], [1.398, 0.216, 20.81], [5.009, 1.319, 24.521], [6.758, 7.863, 24.165], [3.256, 1.358, 22.569], [10.055, 9.754, 15.178], [6.76, 9.33, 22.77], [5.009, 6.568, 24.534], [6.747, 6.864, 20.473], [-0.244, 2.615, 24.159], [8.418, 2.763, 20.749], [5.008, 10.446, 23.052], [-0.241, 6.613, 22.583], [8.505, 9.014, 24.593], [1.506, 10.45, 23.058], [5.005, 3.76, 24.582], [8.454, 4.22, 19.33], [3.311, 8.204, 18.885], [4.929, 0.14, 14.436], [8.6, 5.484, 20.924], [1.506, 1.323, 24.526], [8.506, 10.45, 23.058], [6.773, 1.556, 20.441], [1.51, 5.203, 23.059], [-0.172, 8.545, 19.111], [8.504, 1.32, 24.532], [8.883, 7.741, 13.808], [8.733, 9.562, 17.189], [9.83, 5.922, 18.654], [2.669, 2.674, 15.46], [2.168, 0.462, 10.086], [0.952, 4.574, 17.202], [5.174, 9.457, 11.719], [5.132, 1.828, 16.47], [8.667, 6.92, 16.363], [2.769, 5.555, 14.778], [5.846, 0.154, 15.877], [6.964, 2.892, 18.619], [9.911, 5.437, 16.795], [5.265, 6.691, 15.816], [-0.589, 0.651, 18.715], [-0.206, 0.218, 16.878], [3.346, 0.217, 19.044], [1.394, 5.46, 20.777], [-0.236, 5.12, 14.902], [1.578, 2.716, 20.714], [6.646, 3.037, 16.573], [-0.003, 1.787, 16.201], [7.048, 9.208, 15.184], [1.208, 6.328, 14.646], [7.417, 1.308, 16.102], [8.71, 8.484, 15.334], [3.786, 4.948, 11.984], [0.741, 7.102, 16.227], [1.4, 10.057, 17.238]]}, "run_times": ["melt and quench of 2 cells with the learned potential PET-MAD, 64 runs (171 atoms): 2,789 to 5,677 s each on 4 vCPUs (AMD EPYC, Intel Xeon).", "r²SCAN relaxation, 128 runs (171 atoms): 146 to 1,477 s each on 16 vCPUs (AMD EPYC, Intel Xeon).", "HSE06 single point, 4 runs (171 atoms): 483 to 1,180 s each on 16 vCPUs (AMD EPYC, Intel Xeon)."]}